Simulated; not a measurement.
{"formula": "InP", "space_group": "F-43m", "property": "relaxed structure and ground state", "method": {"name": "SCAN", "program": "VASP 6.6.1", "in_general": "The crystal is relaxed with density functional theory in VASP, a plane-wave PAW code, using SCAN, a meta-GGA functional, with spin. DFT starts from a learned potential's guess (PET-MAD or PET-OMat) where that lies near the starting structure, and from the starting structure too where the guess goes far. A few collinear magnetic orders are tried wherever a moment survives, and the relaxation keeps the starting symmetry unless such an order lowers it. All this is at 0 K, for perfectly ordered crystals, without zero-point energy, spin–orbit coupling, a Hubbard U or long-range dispersion forces. VASP gives the energies, forces and stresses, and our own optimiser moves the atoms and the cell, with the stress corrected for the finite cutoff."}, "structure": {"cell": {"a": 5.892}, "sites": [["In", "4a", 0, 0, 0], ["P", "4c", 0.25, 0.25, 0.25]], "relaxed_in": "SCAN", "starting_structure": "a measured one from the Crystallography Open Database", "before_relaxation": {"space_group": "F-43m", "cell": {"a": 5.869}, "sites": [["In", "4a", 0, 0, 0], ["P", "4c", 0.25, 0.25, 0.25]]}}, "values": {"volume_Å3_per_atom": 25.56, "density_g_per_cm3": 4.73, "formation_energy_eV_per_atom": -0.334, "band_gap_eV": 0.95, "least_direct_gap_eV": 0.95, "magnetic_order": "none"}, "measured": ["Measured at an unlisted temperature: a = 5.869 Å (Wyckoff, Crystal Structures, volume 1, 1963; COD 9008852). The relaxed volume is 1.2% larger."], "notes_on_the_results": {"notes": ["Relaxed InP: space group F-43m, 2 atoms in the primitive cell, 25.56 Å³ per atom, 4.73 g/cm³", "Neighbours: In has 4 P at 2.55 Å [InP₄ tetrahedron]. P has 4 In at 2.55 Å.", "Formation energy: −0.334 eV per atom, from tetragonal In (space group I4/mmm) and black P (space group Cmce; measured enthalpies usually start from red P or else from white P, which lies higher).", "Magnetism: no moments survive from a start with parallel spins.", "Band gap (SCAN): 0.95 eV, direct, at Γ."]}, "run_times": {"this_calculation": ["VASP, SCAN single point, 2 runs (2 atoms): 25 s (5×5×5 k-mesh, spin-polarised, light settings) and 26 s (7×7×7 k-mesh) on 4 vCPUs.", "The learned potential PET-OMat, finite-difference Hessian to precondition DFT's relaxation (2 atoms): 9 s on 4 vCPUs (AMD EPYC).", "VASP, SCAN relaxation (2 atoms, 6×6×6 k-mesh, 3 steps): 64 s on 4 vCPUs (Intel Xeon).", "VASP, SCAN single point with band energies (2 atoms, 7×7×7 k-mesh, bands at 98 k-points): 72 s on 4 vCPUs (AMD EPYC).", "Together these used 13 vCPU-minutes."]}}